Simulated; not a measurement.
{"formula": "C10H6Cu3N16O4", "space_group": "P2_1/c", "property": "effective masses", "method": {"name": "r²SCAN+rVV10 without spin–orbit coupling or phonons, as the bare bands' conductivity masses, averaged over each edge's carriers at 300 K", "program": "The DFT code and BoltzTraP2 26.3.1"}, "notes": ["A carrier's mass is the harmonic mean over directions.", "The distance to the next band is the least at one k-point, among the states within 0.1 eV of the edge.", "The moments are held in their order, which a real crystal may have lost at 300 K. Another order, even of nearly the same energy, can halve or double a heavy mass.", "Values are capped at 50 mₑ. A heavier mass is only rough, and the interpolation's noise can make it far too light.", "The remaining notes are on the crystal's structure and ground state.", "r²SCAN makes azides too stable beside N₂. So an azide can seem stable though the real one would release energy by giving off N₂.", "Without a U, the gap in r²SCAN+rVV10 of a compound with moments on an open d shell can be several times too narrow.", "r²SCAN+rVV10 can choose the wrong magnetic order, or give one to a crystal that really has none."], "caution": "Some of these results are doubtful; see the notes after them.", "structure": {"cell": {"a": 7.354, "b": 14.802, "c": 9.167, "beta": 122.14}, "sites": [["Cu", "2a", 0, 0, 0], ["Cu", "4e", 0.1386, 0.0164, 0.705], ["C", "4e", 0.2348, 0.6698, 0.6655], ["C", "4e", 0.3855, 0.1772, 0.6911], ["C", "4e", 0.4217, 0.7198, 0.7583], ["C", "4e", 0.4318, 0.5474, 0.6765], ["C", "4e", 0.4404, 0.0467, 0.1178], ["O", "4e", 0.2724, 0.0911, 0.0346], ["O", "4e", 0.3747, 0.5705, 0.3481], ["N", "4e", 0.0499, 0.0451, 0.2348], ["N", "4e", 0.066, 0.1261, 0.254], ["N", "4e", 0.0787, 0.596, 0.968], ["N", "4e", 0.0856, 0.2028, 0.2724], ["N", "4e", 0.2421, 0.5833, 0.6263], ["N", "4e", 0.2606, 0.5958, 1.0011], ["N", "4e", 0.3824, 0.091, 0.7336], ["N", "4e", 0.4382, 0.5975, 0.0423], ["H", "4e", 0.0781, 0.6972, 0.6251], ["H", "4e", 0.2318, 0.2108, 0.6173], ["H", "4e", 0.4172, 0.7109, 0.2935]], "relaxed_in": "r²SCAN+rVV10", "starting_structure": "a measured one from the Crystallography Open Database"}, "values": {"electron_mass_mₑ": "over 50", "electron_masses_by_direction_mₑ": {"along a": 27, "along b": "over 50", "normal to the ab plane": "over 50"}, "electron_density_of_states_mass_mₑ": 15, "effective_density_of_conduction_states_at_300_K_per_cm3": 1.5e+21, "distance_to_the_next_conduction_band_of_its_spin_eV": 0.0, "hole_mass_mₑ": 21, "hole_masses_by_direction_mₑ": {"along a": 7.3, "along b": "over 50", "normal to the ab plane": "over 50"}, "hole_density_of_states_mass_mₑ": 13, "effective_density_of_valence_states_at_300_K_per_cm3": 1.2e+21, "distance_to_the_next_valence_band_of_its_spin_eV": 0.0}, "ground_state": {"method": "r²SCAN+rVV10", "program": "dft", "energy_above_hull_meV_per_atom": 362, "magnetic_order": "antiferromagnetic"}, "notes_on_the_results": {"notes": ["Electrons: 27.3 mₑ along a, 1300 along b and 1800 normal to the ab plane, with a harmonic mean of 79. Their density-of-states mass, with all bands and valleys, is 15.2 mₑ. At the edge's own wavevector, the next band of its spin lies 0.01 eV higher. Among the states within 0.1 eV of the edge, that vertical distance falls to zero.", "Holes: 7.26 mₑ along a, 210 along b and 290 normal to the ab plane, with a harmonic mean of 20.5. Their density-of-states mass, with all bands and valleys, is 13.0 mₑ. Two bands of one spin meet at the edge, to within 5 meV.", "The gap of these bands, 1.01 eV, is well under HSE06's, 2.92, but HSE06 can overstate the gaps of such compounds, so either may be the nearer.", "The magnetic cell is twice as large as the crystal's primitive cell. That folds the bands, so the next band can be the same one, brought from another wavevector.", "The remaining notes are on the crystal's structure and ground state.", "Its volume ends 6% smaller than in the measured structure from which it began. The calculation leaves out thermal and zero-point expansion."], "on_the_method": {"known_error": "We have no test on magnets or on bands as narrow as its electrons' and holes', whose masses depend strongly on the functional, and whose real carriers often hop as small polarons."}}, "run_times": {"this_property": ["r²SCAN+rVV10 single point with band energies, 9 runs (156 atoms, 24 k-points, spin-polarised): from 85 s (bands at 1 k-point) to 9.7 min (bands at 108 k-points) on 16 vCPUs (AMD EPYC), summing to 65 min.", "BoltzTraP2, band interpolation and Boltzmann transport (156 atoms, 32 bands, 96 irreducible k-points): 4 s on 4 vCPUs (AMD EPYC).", "Together these used 17 vCPU-hours."]}}